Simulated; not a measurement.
{"formula": "Sn3As2Te6", "space_group": "R-3m", "property": "band gap", "method": {"name": "HSE06, without phonons or spin–orbit coupling, but for the values that name the coupling", "program": "dft", "known_error": "In our tests on 27 semiconductors to which it gave under 1 eV, HSE06 missed the measured gap by 0.2 eV on average."}, "notes": ["HSE06's band edges were sought on its k-mesh, at points where the ground state's bands lie at or near their edges, and where its own levels pointed to a narrower gap. So a place that symmetry doesn't fix is usually taken from those bands, and is only rough.", "The change that spin–orbit coupling makes to the gap is from HSE06 made self-consistent with it.", "In our tests on 16 gaps under 4 eV, HSE06 with the coupling was 0.2 eV narrower than measured on average, and it can be 1 eV narrower in an ionic crystal.", "Coordinates of k are in the reciprocal axes of the conventional cell."], "caution": "Some of these results are doubtful; see the notes after them.", "structure": {"cell": {"a": 4.28, "c": 62.025}, "sites": [["Sn", "3a", 0, 0, 0], ["Sn", "6c", 0, 0, 0.2711], ["As", "6c", 0, 0, 0.4547], ["Te", "6c", 0, 0, 0.0923], ["Te", "6c", 0, 0, 0.1886], ["Te", "6c", 0, 0, 0.3642]], "relaxed_in": "r²SCAN+rVV10", "starting_structure": "a guess, made by putting other elements into another crystal's structure, and relaxing or resizing it with learned potentials"}, "values": {"band_gap_eV": 0.15, "gap_type": "indirect, but nearly direct", "valence_top_at": "near k = (0.06, 0, 0.27)", "conduction_bottom_at": "near k = (0, 0.08, 0.41)", "least_direct_gap_eV": 0.18, "least_direct_gap_at": "near k = (0.06, 0, 0.31)", "band_gap_with_spin_orbit_eV": 0.0}, "ground_state": {"method": "r²SCAN+rVV10", "program": "dft", "energy_above_hull_meV_per_atom": 34, "band_gap_eV": 0.06, "band_gap_with_spin_orbit_eV": 0.0, "magnetic_order": "none"}, "notes_on_the_results": {"notes": ["At their nearest, the two edges' k-points lie 0.08 Å⁻¹ apart.", "With the coupling, any gap is under 0.05 eV.", "The remaining notes are on the crystal's structure and ground state.", "Spin–orbit coupling takes the ground state's density of states at the Fermi level from 0.00 to 0.03 per eV per atom."]}, "run_times": {"this_property": ["HSE06 single point with band energies, 20 runs (11 atoms): from 25 s (25 k-points, bands at 11 k-points) to 56 s (49 k-points, bands at 11 k-points) on 16 vCPUs (AMD EPYC), summing to 13 min.", "HSE06+SOC single point with band energies (11 atoms, 49 k-points, bands at 3 k-points): 4.0 min on 32 vCPUs (Intel Xeon).", "Together these used 5.7 vCPU-hours."]}}